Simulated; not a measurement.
{"formula": "K3Co(CN)6", "space_group": "P2_1/c", "property": "Bader charges", "method": {"name": "r²SCAN, with Bader's analysis of the density", "program": "our DFT code", "known_error": "In our tests on over 100 crystals, our DFT code's and VASP's mean charges of an element differed by 0.01 e in the median, and by about 0.3 e at most, in perchlorates, where our DFT code's match a calculation with all the electrons."}, "notes": ["A Bader charge is not an oxidation state: in a salt it's usually smaller, and in an alloy it also counts how the atoms share the space.", "Our own script averages the atoms' charges, and gives any maximum of the density on a bond between two like atoms of a non-metal or metalloid to those atoms.", "The remaining notes are on the crystal's structure and ground state.", "The gap in r²SCAN is typically 20 to 30% too narrow, by our tests.", "r²SCAN puts the magnetic metals Cr, Fe and Co too low in energy beside many of their compounds, so this crystal's energy above the hull may be too high."], "values": {"mean_charges_e": {"K": 0.89, "Co": 1.01, "C": 0.86, "N": -1.47}, "mean_basin_volumes_Å3": {"K": 21.6, "Co": 7.8, "C": 10.9, "N": 24.4}}, "structure": {"cell": {"a": 7.006, "b": 10.321, "c": 8.328, "beta": 107.45}, "sites": [["K", "2a", 0, 0, 0], ["K", "4e", 0.4988, 0.2292, 0.875], ["Co", "2c", 0, 0, 0.5], ["C", "4e", 0.1196, 0.1637, 0.5272], ["C", "4e", 0.1812, 0.5554, 0.8876], ["C", "4e", 0.1825, 0.5507, 0.2053], ["N", "4e", 0.1999, 0.2362, 0.0471], ["N", "4e", 0.2922, 0.5896, 0.8166], ["N", "4e", 0.2947, 0.5807, 0.3337]], "relaxed_in": "r²SCAN", "starting_structure": "a calculated one from the Materials Project"}, "ground_state": {"method": "r²SCAN", "program": "our DFT code", "energy_above_hull_meV_per_atom": 49, "magnetic_order": "none"}, "run_times": {"this_property": ["Our DFT code, r²SCAN single point with Bader charges (32 atoms, 72 k-points): 25 s on 16 vCPUs (AMD EPYC)."]}}